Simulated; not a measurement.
{"formula": "C17H14ClNO5", "space_group": "P-1", "property": "orbital make-up of the electronic states", "method": {"name": "r²SCAN+rVV10, with Löwdin's projections of the states", "program": "our DFT code", "known_error": "In our tests on 61 crystals, our DFT code and VASP agreed within 0.05 eV on a centre and 1 point on a share nine times in ten, but another choice of orbitals often changes a share by 10 to 60% of itself, and typically moves a centre by 0.1 eV, or by 0.3 for an early metal's d and 0.7 for a metal's p."}, "notes": ["Our DFT code projects the states on free atoms' orbitals, made orthogonal by Löwdin's method, and our own script averages over energy, so counts and shares are approximate.", "A shell's centre is the mean energy of the middle 80% of its filled states, over all its element's atoms, and its marks are the means around their 10% and 90% points. Its count includes its share of the bonds, so a formally empty shell has one too.", "Energies are from the valence-band top, and states are counted down to −12 eV. A shell may have gaps between its marks, so its centre is a mean and needn't be a level. Weight in a distant band can pull a mark far out, and the centre too.", "The shares of the highest filled and the lowest empty state are means over any states that are degenerate with them. Those within 0.3 eV can differ, since a flatter band nearby can outweigh that state.", "The rest of the states lies in shells that aren't named, such as most elements' outer s, or in no orbital, as between the atoms.", "The remaining notes are on the crystal's structure and ground state.", "In a crystal of molecules, the gap in r²SCAN+rVV10 was typically 35 to 45% narrower than by G₀W₀ in our tests."], "caution": "Some of these results are doubtful; see the notes after them.", "structure": {"cell": {"a": 7.097, "b": 11.039, "c": 11.622, "alpha": 64.95, "beta": 88.33, "gamma": 70.48}, "sites": [["C", "2i", 0.0024, 0.2138, 0.0192], ["C", "2i", 0.094, 0.8379, 0.1492], ["C", "2i", 0.1081, 0.1091, 0.8363], ["C", "2i", 0.1429, 0.7854, 0.0587], ["C", "2i", 0.164, 0.053, 0.7386], ["C", "2i", 0.191, 0.5046, 0.726], ["C", "2i", 0.2036, 0.1614, 0.0027], ["C", "2i", 0.204, 0.6504, 0.669], ["C", "2i", 0.2254, 0.454, 0.6387], ["C", "2i", 0.2366, 0.148, 0.5225], ["C", "2i", 0.2413, 0.0302, 0.5073], ["C", "2i", 0.2563, 0.111, 0.9109], ["C", "2i", 0.2599, 0.5654, 0.5194], ["C", "2i", 0.2681, 0.2653, 0.42], ["C", "2i", 0.2796, 0.0259, 0.3887], ["C", "2i", 0.2987, 0.2602, 0.3069], ["C", "2i", 0.3242, 0.3762, 0.19], ["H", "2i", 0.0408, 0.7494, 0.9076], ["H", "2i", 0.0415, 0.0285, 0.7098], ["H", "2i", 0.159, 0.4541, 0.8229], ["H", "2i", 0.2105, 0.8381, 0.2071], ["H", "2i", 0.2129, 0.4068, 0.1101], ["H", "2i", 0.2179, 0.9383, 0.5823], ["H", "2i", 0.2283, 0.3524, 0.6464], ["H", "2i", 0.2645, 0.359, 0.4305], ["H", "2i", 0.2662, 0.7716, 0.4808], ["H", "2i", 0.3188, 0.1582, 0.0641], ["H", "2i", 0.3021, 0.9583, 0.7729], ["H", "2i", 0.3053, 0.469, 0.2071], ["H", "2i", 0.4131, 0.0722, 0.897], ["H", "2i", 0.4737, 0.3414, 0.162], ["O", "2i", 0.1804, 0.7301, 0.7198], ["O", "2i", 0.2008, 0.1656, 0.6285], ["O", "2i", 0.2904, 0.5611, 0.4176], ["O", "2i", 0.293, 0.9278, 0.361], ["O", "2i", 0.306, 0.1445, 0.2905], ["N", "2i", 0.2475, 0.6788, 0.5458], ["Cl", "2i", 0.3957, 0.7195, 0.0407]], "relaxed_in": "r²SCAN+rVV10", "starting_structure": "a measured one from the Crystallography Open Database"}, "values": {"filled_shells": {"C 2p": {"electrons_per_atom": 2.6, "centre_eV": -4.96, "lower_mark_eV": -9.2, "upper_mark_eV": -1.0}, "H 1s": {"electrons_per_atom": 0.7, "centre_eV": -5.71, "lower_mark_eV": -9.6, "upper_mark_eV": -3.0}, "O 2p": {"electrons_per_atom": 4.5, "centre_eV": -3.97, "lower_mark_eV": -8.1, "upper_mark_eV": -1.0}, "N 2p": {"electrons_per_atom": 3.9, "centre_eV": -5.8, "lower_mark_eV": -10.5, "upper_mark_eV": -1.2}, "Cl 3p": {"electrons_per_atom": 5.1, "centre_eV": -3.02, "lower_mark_eV": -6.2, "upper_mark_eV": -1.1}}, "shares_within_0.3_eV_of_the_valence_band_top_percent": {"C 2p": 69, "O 2p": 27, "H 1s": 2, "Cl 3p": 1, "N 2p": 1, "the rest": 1}, "shares_within_0.3_eV_of_the_conduction_band_bottom_percent": {"C 2p": 68, "O 2p": 29, "the rest": 2}, "shares_of_the_highest_filled_state_percent": {"C 2p": 69, "O 2p": 27, "H 1s": 2, "Cl 3p": 1, "the rest": 1}, "shares_of_the_lowest_empty_state_percent": {"C 2p": 68, "O 2p": 30, "the rest": 2}}, "ground_state": {"method": "r²SCAN+rVV10", "program": "our DFT code", "energy_above_hull_meV_per_atom": 272, "magnetic_order": "none"}, "notes_on_the_results": {"notes": ["What a shell has below the lowest energy that is counted, as in the 2s bands of N, O and F, is left out, so its count can be short. That limit may run through a band here, so the marks and centres of N 2p may depend on it."]}, "run_times": {"this_property": ["Our DFT code, r²SCAN+rVV10 single point with density of states (76 atoms, 36 k-points, 324-point k-mesh for the density of states): 6.6 min on 16 vCPUs (Intel Xeon)."]}}